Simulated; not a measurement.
{"formula": "YRh2Sb", "space_group": "P2_1/m", "property": "relaxed structure and formation energy", "method": {"name": "r²SCAN", "program": "dft", "known_error": "On compounds other than oxides and halides in our tests, it missed measured formation enthalpies by 0.06 eV per atom and volumes by 1.6% on average. Its competing phases and elements may have used any of our builds. Put on one zero, their energies agreed within 0.13 meV per atom in nine of ten, but about one magnetic run in fifty ended in another state."}, "notes": ["A learned potential took the relaxation's first steps, and DFT finished it. No distortion of lower symmetry was looked for, except any that an order of spins or orbitals brings, so the crystal may be unstable against one.", "The values with spin–orbit coupling rest on a further run, with no atom moved. All the others leave it out.", "The hull is built from a list of measured and predicted phases of these elements, in the same method. Most of those were relaxed by a learned potential and then loosely by DFT, which in a few left the potential's cell as it was.", "In our tests the cohesive energies of 22 transition metals missed by 0.4 eV per atom on average, and a compound carries its elements' errors in proportion.", "The states at the Fermi level are averaged over about 0.1 eV.", "A label such as Rh1 counts that element's sites, in the structure's order.", "The formation energy is relative to hcp Y (ferromagnetic in r²SCAN, unlike the real metal; the moments lower that metal by about 40 meV per Y atom), fcc Rh and rhombohedral Sb."], "values": {"formation_energy_eV_per_atom": -0.801, "energy_above_hull_meV_per_atom": 74, "cohesive_energy_eV_per_atom": 5.19, "band_gap_eV": 0.0, "states_at_fermi_level_per_eV_per_atom": 0.45, "unenhanced_sommerfeld_coefficient_mJ_per_K2_per_mol_of_atoms": 1.07, "density_g_per_cm3": 9.13, "volume_Å3_per_atom": 18.93, "magnetic_order": "none", "formation_energy_with_spin_orbit_eV_per_atom": -0.795, "band_gap_with_spin_orbit_eV": 0.0, "states_at_fermi_level_with_spin_orbit_per_eV_per_atom": 0.46, "dimensions_of_bonding": 3, "is_polar": false, "nearest_neighbours_Å": {"Rh–Sb": 2.71, "Y–Rh": 2.79}, "neighbours": {"Y": "8 Rh at 2.79 to 3.35 Å and 4 Sb (1 at 3.17, 1 at 3.27 and 2 at 3.39 Å) [2 more Sb at 3.62 Å]", "Rh1": "3 Sb at 2.71 Å, 4 Y (1 at 2.79, 1 at 2.85 and 2 at 3.04 Å) and 3 Rh (1 at 2.85 and 2 at 2.88 Å)", "Rh2": "4 Sb (3 at 2.71 and 1 at 3.22 Å), 3 Rh (1 at 2.85 and 2 at 3.01 Å) and 4 Y (2 at 2.93, 1 at 2.98 and 1 at 3.35 Å)", "Sb": "7 Rh (6 at 2.71 and 1 at 3.22 Å) and 4 Y (1 at 3.17, 1 at 3.27 and 2 at 3.39 Å) [2 more Y at 3.62 Å]"}, "shortest_distances_of_other_pairs_Å": {"Y–Y": 3.91}, "lowest_mixture_of_other_formulas": [{"formula": "Y4Rh7Sb6", "space_group": "Im-3m", "share_of_atoms": 0.708, "formation_energy_eV_per_atom": -0.958, "structure_is_from": "OQMD"}, {"formula": "YRh3", "space_group": "P6_3/mmc", "share_of_atoms": 0.167, "formation_energy_eV_per_atom": -0.598, "structure_is_from": "the Materials Project"}, {"formula": "YRh2", "space_group": "Fd-3m", "share_of_atoms": 0.125, "formation_energy_eV_per_atom": -0.774, "structure_is_from": "the Materials Project"}], "energy_above_that_mixture_meV_per_atom": 74}, "structure": {"cell": {"a": 5.236, "b": 4.585, "c": 6.366, "beta": 97.71}, "sites": [["Y", "2e", 0.1833, 0.25, 0.2189], ["Rh", "2e", 0.6623, 0.25, 0.0514], ["Rh", "2e", 0.686, 0.25, 0.5007], ["Sb", "2e", 0.2774, 0.25, 0.7218]], "relaxed_in": "r²SCAN", "before_relaxation": {"source": "a calculated one from the Alexandria database", "space_group": "P2_1/m", "cell": {"a": 5.078, "b": 4.569, "c": 6.749, "beta": 98.27}, "sites": [["Y", "2e", 0.1882, 0.25, 0.2232], ["Rh", "2e", 0.659, 0.25, 0.0563], ["Rh", "2e", 0.7055, 0.25, 0.4986], ["Sb", "2e", 0.2862, 0.25, 0.7214]]}}, "notes_on_the_results": {"notes": ["Another structure of this formula, one built by analogy in space group Fm-3m, lies 58 meV per atom above the crystal.", "No lower state came from starting with parallel or opposed spins."]}, "run_times": {"relaxation_and_ground_state": ["The learned potential PET-MAD, first guess at the structure, which DFT may not use (8 atoms): 13 s on 4 vCPUs (AMD EPYC).", "r²SCAN single point, 9 runs (8 atoms): from 10 s (210 k-points, light settings) to 35 s (200 k-points, spin-polarised, light settings) on 4 vCPUs (Intel Xeon), summing to 3.0 min.", "r²SCAN single point, 5 runs: from 17 s (8 atoms, 588 k-points) to 29 s (16 atoms, 105 k-points, spin-polarised, light settings) on 16 vCPUs (Intel Xeon), summing to 2.0 min.", "r²SCAN relaxation (8 atoms, 252 k-points, 8 steps): 15 s on 16 vCPUs (Intel Xeon).", "r²SCAN single point with band energies (8 atoms, 288 k-points, bands at 388 k-points): 14 s on 16 vCPUs (Intel Xeon).", "r²SCAN single point with density of states (8 atoms, 144 k-points, 1,152-point k-mesh for the density of states): 13 s on 16 vCPUs (Intel Xeon).", "r²SCAN+SOC single point with density of states (8 atoms, 144 k-points, 1,152-point k-mesh for the density of states): 54 s on 16 vCPUs (Intel Xeon).", "Together these used 70 vCPU-minutes."]}}